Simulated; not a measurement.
{"formula": "Cs5SrBr6", "space_group": "C2/m", "property": "relaxed structure and formation energy", "method": {"name": "r²SCAN+rVV10", "program": "dft"}, "notes": ["The hull is built from a list of measured and predicted phases of these elements, in the same method. Most of those were relaxed by a learned potential and then loosely by DFT, which in a few left the potential's cell as it was.", "The states at the Fermi level are averaged over about 0.1 eV.", "A label such as Cs1 counts that element's sites, in the structure's order.", "The formation energy is relative to bcc Cs, fcc Sr (ferromagnetic in r²SCAN+rVV10, unlike the real metal; the moments lower that metal by about 8 meV per Sr atom) and solid Br₂.", "Our list of phases has no other structure of this formula, so none was compared."], "values": {"formation_energy_eV_per_atom": -1.937, "energy_above_hull_meV_per_atom": 87, "cohesive_energy_eV_per_atom": 3.16, "band_gap_eV": 0.0, "states_at_fermi_level_per_eV_per_atom": 0.32, "unenhanced_sommerfeld_coefficient_mJ_per_K2_per_mol_of_atoms": 0.76, "density_g_per_cm3": 3.78, "volume_Å3_per_atom": 45.04, "magnetic_order": "none", "dimensions_of_bonding": 3, "is_polar": false, "nearest_neighbours_Å": {"Sr–Br": 3.1, "Cs–Br": 3.59}, "neighbours": {"Cs1": "6 Br (4 at 3.60 and 2 at 4.02 Å) [CsBr₆ octahedron, uneven bonds, angles 75 to 105°]", "Cs2": "6 Br (2 at 3.61, 2 at 3.63 and 2 at 3.91 Å) [CsBr₆ octahedron, angles 74 to 99°]", "Cs3": "6 Br (2 at 3.59, 2 at 3.61 and 2 at 3.62 Å) [CsBr₆ octahedron, angles 75 to 98°]", "Sr": "6 Br (4 at 3.10 and 2 at 3.11 Å) [SrBr₆ octahedron]", "Br1": "1 Sr at 3.11 Å and 5 Cs (2 at 3.62, 2 at 3.63 and 1 at 4.02 Å)", "Br2": "1 Sr at 3.10 Å and 5 Cs at 3.59 to 3.91 Å"}, "lowest_mixture_of_other_formulas": [{"formula": "CsBr", "space_group": "Pm-3m", "share_of_atoms": 0.792, "formation_energy_eV_per_atom": -2.06, "structure_is_from": "the Materials Project"}, {"formula": "CsSr2Br5", "space_group": "P2_1/c", "share_of_atoms": 0.167, "formation_energy_eV_per_atom": -2.363, "structure_is_by_analogy": true}, {"formula": "Sr", "share_of_atoms": 0.042}], "energy_above_that_mixture_meV_per_atom": 87}, "structure": {"cell": {"a": 8.769, "b": 15.04, "c": 8.694, "beta": 109.47}, "sites": [["Cs", "2a", 0, 0, 0], ["Cs", "4g", 0, 0.3235, 0], ["Cs", "4h", 0, 0.1638, 0.5], ["Sr", "2d", 0, 0.5, 0.5], ["Br", "4i", 0.2911, 0, 0.7268], ["Br", "8j", 0.2172, 0.3545, 0.717]], "relaxed_in": "r²SCAN+rVV10", "before_relaxation": {"source": "a calculated one from the Alexandria database", "space_group": "C2/m", "cell": {"a": 8.985, "b": 15.553, "c": 9.047, "beta": 109}, "sites": [["Cs", "2a", 0, 0, 0], ["Cs", "4g", 0, 0.3339, 0], ["Cs", "4h", 0, 0.1664, 0.5], ["Sr", "2d", 0, 0.5, 0.5], ["Br", "4i", 0.2873, 0, 0.7163], ["Br", "8j", 0.2131, 0.358, 0.7127]]}}, "notes_on_the_results": {"notes": ["DFT reaches this structure both by itself and after a learned potential has taken the relaxation's first steps. No distortion of lower symmetry was looked for, except any that an order of spins or orbitals brings, so the crystal may be unstable against one.", "No moments survive from a start with parallel spins.", "Its Fermi level lies about 0.8 eV above a gap of about 4.7 eV, with 1 electron between them for every 12 atoms."], "on_the_method": {"known_error": "On compounds with a large volume per atom in our tests, it missed measured formation enthalpies by 0.06 eV per atom and volumes by 1.7% on average. Its competing phases and elements may have used any of our builds. Put on one zero, their energies agreed within 0.13 meV per atom in nine of ten, but about one magnetic run in fifty ended in another state."}}, "run_times": {"relaxation_and_ground_state": ["The learned potential PET-MAD, first guess at the structure, which DFT may not use (12 atoms): 14 s on 4 vCPUs (Intel Xeon).", "r²SCAN+rVV10 single point, 3 runs (12 atoms, spin-polarised): from 10 s to 15 s (both of those: 3×3×3 k-mesh) on 16 vCPUs (Intel Xeon), summing to 35 s.", "r²SCAN+rVV10 single point (12 atoms, 36 k-points, light settings): 25 s on 4 vCPUs (Intel Xeon).", "r²SCAN+rVV10 relaxation, 3 runs (12 atoms): from 6 s (3×3×3 k-mesh, 4 steps) to 32 s (192 k-points, 3 steps) on 16 vCPUs (Intel Xeon), summing to 58 s.", "r²SCAN+rVV10 single point with band energies (12 atoms, 100 k-points, bands at 150 k-points): 28 s on 16 vCPUs (Intel Xeon).", "Together these used 35 vCPU-minutes."]}}